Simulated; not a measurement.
{"formula": "CoPt8", "space_group": "I4/mmm", "property": "surface energy and work function", "of": {"face": "(1 0 0)", "termination": "3 Pt, with CoPt2 at 1.37 Å beneath it as cut"}, "method": {"name": "r²SCAN on a slab", "program": "dft", "known_error": "In our r²SCAN tests on four faces of Fe and Ni, work functions were 0.25 to 1.0 eV too low, and Fe's mean surface energy matched measurement; other magnets' are untested."}, "notes": ["The slab was started in the crystal's magnetic order, and no other was tried at the face.", "The surface stress is rough: in our test on one face of a metal, it went from 0.8 to 1.9 N/m with the mesh and the thickness.", "The moments are sizes, for each element's outermost atoms, however deep those lie. Each is within a sphere whose radius is about 0.4 of its atom's shortest bond, so a change in that bond at the face changes the value by that alone.", "The cut breaks 49.4 Pt–Pt (2.74 to 2.83 Å) and 6.2 Co–Pt (2.73 Å) bonds per nm², for the two new faces together.", "The slab is bare and stoichiometric. A learned potential (PET-OMat) chose its cut and starting positions, from which r²SCAN relaxed it. A reconstruction may have been missed, and no other thickness was tried.", "The values leave out spin–orbit coupling.", "The remaining notes are on the crystal's structure and ground state.", "r²SCAN can give a metal moments that are too large, or that the real one lacks, and can choose the wrong order."], "caution": "Some of these results are doubtful; see the notes after them.", "values": {"surface_energy_J_per_m2": 2.24, "work_function_eV": 5.19, "tensile_surface_stress_averaged_over_directions_N_per_m": 3.0, "outer_atoms_move_out_from_slab_middle_A": {"Pt": -0.08}, "moment_within_spheres_of_topmost_atoms_μB": {"Co": 2.37}, "their_moment_within_spheres_in_the_crystal_μB": {"Co": 2.35}}, "structure": {"cell": {"a": 8.303, "c": 3.902}, "sites": [["Co", "2a", 0, 0, 0], ["Pt", "8h", 0.3375, 0.3375, 0], ["Pt", "8i", 0.3289, 0, 0]], "relaxed_in": "r²SCAN", "starting_structure": "a calculated one from the Open Quantum Materials Database", "slab": {"atoms": 27, "thickness_A": 12.5, "surface_cell": {"a": 3.9, "b": 8.3, "gamma": 90.0}}}, "ground_state": {"method": "r²SCAN", "program": "dft", "energy_above_hull_meV_per_atom": 0, "magnetic_order": "ferromagnetic"}, "notes_on_the_results": {"notes": ["The final run, on a finer mesh than the relaxation's, leaves forces of up to 0.19 eV/Å, so the moves are rough."]}, "run_times": {"this_property": ["The learned potential PET-OMat, first guess at the structure, which DFT may not use (9 atoms): 7 s on 4 vCPUs (AMD EPYC).", "The learned potential PET-OMat, screening and relaxations of candidate slabs, 3 runs (at most 96 atoms): from 43 s (1 face) to 3.8 min (12 faces) on 16 vCPUs (AMD EPYC), summing to 5.3 min.", "r²SCAN relaxation in a fixed cell, 3 runs (spin-polarised, cell with vacuum): from 73 s (18 atoms, 60 k-points, 4 steps) to 1.8 min (45 atoms, 25 k-points, 4 steps) on 16 vCPUs (AMD EPYC), summing to 4.4 min.", "r²SCAN single point, 6 runs (spin-polarised): from 59 s (9 atoms, 1,421 k-points) to 3.3 min (45 atoms, 49 k-points, cell with vacuum) on 16 vCPUs, summing to 11 min.", "Together these used 5.5 vCPU-hours.", "These runs were for 3 cuts of its faces together."]}}